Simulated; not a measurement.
{"formula": "Na", "space_group": "Im-3m", "property": "surface energy and work function", "of": {"face": "(1 0 0)", "termination": "half a plane of Na, with Na at 2.11 Å beneath it as cut"}, "method": {"name": "r²SCAN on a slab", "program": "dft", "known_error": "In our r²SCAN tests, work functions were 0.2 eV too low on average and up to 0.7 (37 faces of 16 crystals), and five elements' mean surface energies within 21% of measurement; compounds' are untested."}, "notes": ["The surface stress is rough: in our test on one face of a metal, it went from 0.8 to 1.9 N/m with the mesh and the thickness.", "The cut leaves half of one plane on each side, and a face that ends in a whole plane can have very different values. The measurements needn't be of this ending.", "The cut breaks 22.4 Na–Na (3.66 Å) bonds per nm², for the two new faces together.", "The slab is bare and stoichiometric. A learned potential (PET-OMat) chose its cut and starting positions, from which r²SCAN relaxed it. A reconstruction may have been missed, and no other thickness was tried."], "caution": "Some of these results are doubtful; see the notes after them.", "structure": {"cell": {"a": 4.224}, "sites": [["Na", "2a", 0, 0, 0]], "relaxed_in": "r²SCAN", "starting_structure": "a measured one from the Crystallography Open Database", "slab": {"atoms": 14, "thickness_A": 14.8, "surface_cell": {"a": 4.22, "b": 8.45, "gamma": 90.0}}}, "values": {"surface_energy_J_per_m2": 0.28, "work_function_eV": 2.65, "tensile_surface_stress_averaged_over_directions_N_per_m": 0.2, "outer_atoms_move_out_from_slab_middle_A": {"Na": -0.23}}, "measured": ["The measured work function is 2.75 eV, on a polycrystal (quoted by Sheekhoon et al., arXiv:2602.15426, 2026).", "The measured mean surface energy is 0.234 J/m², estimated from the liquid's surface energy at the melting point (quoted by Seymour et al., ChemSusChem, 2023).", "A measured value depends on the face, and on how clean and flat the surface was.", "Measured on Na (bcc, Im-3m): mean surface energy 0.273 J/m² (polycrystal, ultrasonic measurement).", "Measured on Na (bcc, Im-3m): work function 2.75 eV.", "Measured on Na (Im-3m): work function 2.75 eV (very pure sample)."], "ground_state": {"method": "r²SCAN", "program": "dft", "energy_above_hull_meV_per_atom": 0, "magnetic_order": "none"}, "notes_on_the_results": {"notes": ["The atoms of so soft a crystal can stay where the learned potential left them, with forces under the limit, so the outer atoms' moves are unsure.", "Another cut of this face gives 0.24 J/m²."]}, "run_times": {"this_property": ["The learned potential PET-OMat, first guess at the structure, which DFT may not use (1 atom): 8 s on 4 vCPUs (AMD EPYC).", "The learned potential PET-OMat, screening and relaxations of candidate slabs, 3 runs (at most 112 atoms): from 21 s (1 face) to 44 s (7 faces) on 16 vCPUs (AMD EPYC), summing to 87 s.", "r²SCAN relaxation in a fixed cell, 2 runs (cell with vacuum, 2 steps): 11 s (5 atoms, 100 k-points) and 16 s (7 atoms, 81 k-points) on 4 vCPUs (AMD EPYC).", "r²SCAN relaxation in a fixed cell, 3 runs (cell with vacuum): from 11 s (14 atoms, 45 k-points, 2 steps) to 41 s (18 atoms, 40 k-points, 5 steps) on 16 vCPUs (AMD EPYC), summing to 63 s.", "r²SCAN single point, 6 runs: from 14 s (1 atom, 4,950 k-points) to 49 s (1 atom, 5,700 k-points) on 4 vCPUs (AMD EPYC), summing to 2.8 min.", "r²SCAN single point, 4 runs: from 12 s (9 atoms, 150 k-points, cell with vacuum) to 27 s (18 atoms, 75 k-points, cell with vacuum) on 16 vCPUs (AMD EPYC), summing to 76 s.", "Together these used 74 vCPU-minutes.", "These runs were for 5 cuts of its faces together."]}}